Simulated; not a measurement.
{"formula": "K2CO3", "space_group": "P6_3/mmc", "property": "refractive index and optical absorption", "method": {"name": "r²SCAN by independent particles, moved to HSE06's gap, without excitons, local fields, phonons or spin–orbit coupling", "program": "dft", "known_error": "In our tests on 54 crystals with direct gaps over 1.2 eV, it missed the refractive index measured below the gap by 3% on average, while Abbe numbers were about a quarter too high, and absorption near the edge was often only half the measured."}, "notes": ["Local fields, which are strong in a molecule or a molecular ion, would lower the index most along its bonds, and can halve the birefringence, though they hardly changed a carbonate's.", "The remaining notes are on the crystal's structure and ground state.", "A real form can lie above another if it is made at high pressure or temperature. DFT can also misrank two forms, as r²SCAN puts rutile above anatase, and hcp Co above bcc.", "The gap in r²SCAN is typically 20 to 30% too narrow, by our tests."], "values": {"refractive_index_at_long_wavelengths": 1.51, "electronic_permittivity": 2.29, "refractive_index_at_589_nm": 1.52, "refractive_index_at_589_nm_by_polarisation": {"across c": 1.56, "along c": 1.45}, "birefringence_at_long_wavelengths": 0.107, "birefringence_at_589_nm": 0.113, "abbe_number": 66, "onset_of_direct_absorption_at_1_per_μm_eV": 6.89, "onset_above_band_gap_eV": 1.66, "onset_of_direct_absorption_at_10_per_μm_eV": 8.34, "direct_absorption_at_589_nm_per_μm": 0, "efficiency_of_an_ideal_solar_cell_0.5_μm_thick_by_direct_absorption_percent": 0.0}, "measured": ["Measured on K2CO3 (monoclinic): refractive index 1.426 (at 589 nm, lower of two listed indices).", "Measured on K2CO3 (monoclinic): refractive index 1.531 (at 589 nm, single index listed).", "Measured on K2CO3 (monoclinic, P21/c): refractive index 1.531 (at 589 nm).", "Measured on K2CO3 (phase not stated): refractive index 1.531 (anisotropic crystal)."], "structure": {"cell": {"a": 5.741, "c": 6.829}, "sites": [["K", "2a", 0, 0, 0], ["K", "2c", "1/3", "2/3", 0.25], ["C", "2d", "1/3", "2/3", 0.75], ["O", "6h", 0.7965, 0.593, 0.25]], "relaxed_in": "r²SCAN", "starting_structure": "a calculated one from the Materials Project"}, "ground_state": {"method": "r²SCAN", "program": "dft", "energy_above_hull_meV_per_atom": 15, "magnetic_order": "none"}, "notes_on_the_results": {"notes": ["Every transition is moved up by 1.15 eV, which makes the least direct gap 5.23 eV, as in HSE06. That is also its band gap.", "The transition across r²SCAN's least direct gap, at Γ, is forbidden or nearly so: its Kane energy 2|p|²/m is under 0.01 eV. The first transition at that point whose mean Kane energy is 1 eV or more lies 1.63 eV higher.", "Direct absorption that is under 1 per μm, but can still matter in a thick piece, begins at the least direct gap of 5.23 eV.", "Some polarisation reaches 1 per μm at 6.87 eV, and at 7.21 eV all of them do, a spread of 0.34 eV. By axis, it is first reached at 6.87 eV across c and 7.21 eV along c.", "Up to 12 eV, the mean ε₂, smoothed by 0.1 eV, has peaks of 5.4 at 9.0 eV and 2.2 at 10.1 eV.", "The onsets share the error of HSE06's gap. In our tests on crystals other than halides to which it gave 4 to 6 eV, HSE06 missed 14 measured band gaps by 0.4 eV on average, nearly always too narrow, and 28 edges of absorption by as much, either way.", "The remaining notes are on the crystal's structure and ground state.", "The crystal lies 15 meV per atom above another structure of this formula, a measured one (COD 9009644) in space group P2_1/c."]}, "run_times": {"this_property": ["HSE06 single point with band energies (12 atoms, 48 k-points, bands at 4 k-points): 12 s on 16 vCPUs (AMD EPYC).", "r²SCAN single point with independent-particle optics (12 atoms, 100 k-points, 81 bands, k·p interpolation between the k-points): 29 s on 4 vCPUs (AMD EPYC).", "r²SCAN single point with independent-particle optics (12 atoms, 100 k-points, 1 k-point for the optics, 23 empty bands): 9 s on 4 vCPUs (AMD EPYC).", "Together these used 5.7 vCPU-minutes."]}}